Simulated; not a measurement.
{"formula": "FeSiO3", "space_group": "C2/c", "property": "surface energy and band edges", "of": {"face": "(0 1 0)", "termination": "FeO2, with Fe at 1.32 Å beneath it as cut"}, "method": {"name": "r²SCAN+U (U = 2.5 eV on Fe) on a slab", "program": "dft", "known_error": "Magnets with a gap are untested, and on ten faces of other crystals ionisation energies were on average 0.8 eV too low in r²SCAN and 0.4 eV off in HSE06, and up to 1.7 and 1.1 too low. No slab in those tests had a U."}, "notes": ["Those differ slightly, which adds to the error of any difference between the runs, and can by itself fail a check.", "The slab was started in the crystal's magnetic order, and no other was tried at the face.", "The band edges are the crystal's own, and leave out the face's states in the gap.", "The moments are sizes, for each element's outermost atoms, however deep those lie. Each is within a sphere whose radius is about 0.4 of its atom's shortest bond, so a change in that bond at the face changes the value by that alone.", "The cut parts a slightly buckled plane of atoms, and a face that ends in the whole plane can have very different values.", "The cut breaks 16.4 Fe–O (2.11 to 2.13 Å) bonds per nm², for the two new faces together.", "The slab is bare and stoichiometric. A learned potential (PET-OMat) chose its cut and starting positions, from which r²SCAN+U relaxed it, with its middle held. A reconstruction may have been missed.", "The remaining notes are on the crystal's structure and ground state.", "The measured crystal that matches it was made under high pressure, and may be only metastable at normal pressure.", "In our tests on oxides, the gap in r²SCAN with a U missed measured ones by 0.5 eV on average, and was about as often too wide as too narrow.", "r²SCAN+U can choose the wrong magnetic order, or give one to a crystal that really has none."], "caution": "Some of these results are doubtful; see the notes after them.", "structure": {"cell": {"a": 9.73, "b": 9.161, "c": 5.284, "beta": 108.6}, "sites": [["Fe", "4e", 0, 0.0966, 0.25], ["Fe", "4e", 0, 0.7451, 0.25], ["Si", "8f", 0.1994, 0.4144, 0.2382], ["O", "8f", 0.1246, 0.0865, 0.6598], ["O", "8f", 0.1206, 0.2615, 0.1305], ["O", "8f", 0.145, 0.4714, 0.4846]], "relaxed_in": "r²SCAN+U (U = 2.5 eV on Fe)", "starting_structure": "a measured one from the Crystallography Open Database", "slab": {"atoms": 120, "thickness_A": 27.5, "surface_cell": {"a": 5.28, "b": 9.48, "gamma": 103.3}}}, "values": {"surface_energy_J_per_m2": 0.85, "ionisation_energy_eV": 5.36, "electron_affinity_eV": 2.76, "gap_at_face_eV": 2.01, "empty_surface_states_below_conduction_bottom_eV": 0.59, "tensile_surface_stress_averaged_over_directions_N_per_m": 1.7, "outer_atoms_move_out_from_slab_middle_A": {"Fe": -0.26, "O": -0.07}, "moment_within_spheres_of_topmost_atoms_μB": {"Fe": 3.19}, "their_moment_within_spheres_in_the_crystal_μB": {"Fe": 3.35}}, "ground_state": {"method": "r²SCAN+U", "program": "dft", "energy_above_hull_meV_per_atom": 3, "magnetic_order": "antiferromagnetic"}, "notes_on_the_results": {"notes": ["A calculation of the band edges in HSE06 failed.", "In the slab's middle, the orbitals that have a U started from the crystal's own filling. Near its faces they went on from a thinner slab's, which had started from that too. The free atoms were slightly shaken. Some or all of the outer Fe ions ended in another filling than the crystal's. The outer ions' other fillings weren't searched, and one may lie lower."]}, "run_times": {"this_property": ["The learned potential PET-OMat, first guess at the structure, which DFT may not use (40 atoms): 14 s on 4 vCPUs (Intel Xeon).", "The learned potential PET-OMat, screening and relaxations of candidate slabs, 4 runs: from 2.1 min (at most 96 atoms, 1 face) to 17 min (at most 200 atoms, 10 faces) on 16 vCPUs, summing to 25 min.", "r²SCAN+U relaxation in a fixed cell, 8 runs (spin-polarised): from 2.2 min (40 atoms, 36 k-points, 6 steps) to 14 min (120 atoms, 8 k-points, cell with vacuum, 9 steps) on 16 vCPUs, summing to 59 min.", "r²SCAN+U single point, 13 runs (spin-polarised): from 16 s (40 atoms, 36 k-points) to 9.1 min (120 atoms, 12 k-points, cell with vacuum) on 16 vCPUs (AMD EPYC), summing to 31 min.", "r²SCAN+U single point (120 atoms, 66 k-points, spin-polarised, cell with vacuum): 23 min on 32 vCPUs (AMD EPYC).", "r²SCAN+U single point with band energies, 4 runs (spin-polarised): from 16 s (40 atoms, 20 k-points, bands at 1 k-point) to 8.3 min (120 atoms, 12 k-points, bands at 22 k-points, cell with vacuum) on 16 vCPUs (AMD EPYC), summing to 23 min.", "HSE06 single point with band energies (40 atoms, 20 k-points, bands at 1 k-point, spin-polarised): 2.0 min on 16 vCPUs (Intel Xeon 6975P-C).", "HSE06 single point, with its SCF unconverged, 4 runs (80 atoms, spin-polarised, cell with vacuum): from 19 min to 31 min (both of those: 3 k-points) on 16 vCPUs (AMD EPYC), summing to 1.7 h.", "r²SCAN+U relaxation in a fixed cell, with its SCF unconverged (80 atoms, 8 k-points, spin-polarised, cell with vacuum, 8 steps): 2.0 h on 16 vCPUs (AMD EPYC).", "r²SCAN+U relaxation in a fixed cell (80 atoms, 8 k-points, spin-polarised, cell with vacuum, 7 steps): 67 min on 32 vCPUs (AMD EPYC).", "Together these used 144 vCPU-hours.", "These runs were for 3 cuts of its faces together."]}}